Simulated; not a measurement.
{"formula": "Nb2PtZn", "space_group": "Pmmm", "property": "electric field gradients and quadrupole couplings", "method": {"name": "r²SCAN", "program": "dft", "known_error": "These runs use's own PAW data, which differ from the ground state's."}, "notes": ["The gradients are for atoms at rest. Vzz is the tensor's principal value of largest size. A coupling is the size of eQVzz/h, for the isotope's tabulated quadrupole moment Q (Stone, IAEA, INDC(NDS)-0833, 2021).", "Spin–orbit coupling is left out, which can move the gradients at and beside Pt. In our tests it moved some heavy elements' by next to nothing, and Bi's in Bi₂Se₃ by over half.", "We haven't compared a gradient at Pt with measurement, so the known error doesn't cover it."], "caution": "Some of these results are doubtful; see the notes after them.", "values": {"sites": {"Nb": {"Vzz_1e21_V_per_m2": 2.98, "asymmetry": 0.09, "isotope": "93Nb", "quadrupole_coupling_size_MHz": 23.1, "highest_NQR_line_MHz": 3.84}, "Pt": {"Vzz_1e21_V_per_m2": -12.7, "asymmetry": 0.76, "Vzz_axis": "along b"}, "Zn": {"Vzz_1e21_V_per_m2": -4.4, "asymmetry": 0.35, "isotope": "67Zn", "quadrupole_coupling_size_MHz": 13.0, "highest_NQR_line_MHz": 3.81}}}, "structure": {"cell": {"a": 2.796, "b": 4.099, "c": 5.594}, "sites": [["Nb", "2q", 0, 0, 0.2521], ["Pt", "1f", 0.5, 0.5, 0], ["Zn", "1h", 0.5, 0.5, 0.5]], "relaxed_in": "r²SCAN", "starting_structure": "a calculated one from the Alexandria database"}, "ground_state": {"method": "r²SCAN", "program": "dft", "energy_above_hull_meV_per_atom": 77, "magnetic_order": "none"}, "notes_on_the_results": {"notes": ["By Löwdin's projections in the DFT code, Pt's d orbitals hold 8.87 electrons, and dxy + dx²−y² − (dxz + dyz)/2 − dz² is +0.06, with z along the axis of Vzz. These counts move charge from anions to cations, so they compare only between sites with like neighbours, and to about 0.03 electron. A positive imbalance makes Vzz more positive, but uneven p orbitals, which aren't counted, often outweigh it.", "The gradient at Pt is what is left of large parts that cancel.", "At Nb and Zn, a coarser mesh of k-points may change the gradient by up to a quarter, or by 0.04 × 10²¹ V/m² where it is small."]}, "run_times": {"this_property": ["r²SCAN single point with electric field gradients (4 atoms, 14,896 k-points): 3.4 min on 4 vCPUs (Intel Xeon).", "r²SCAN single point with electric field gradients on a coarser k-mesh as a check (4 atoms, 5,880 k-points): 37 s on 4 vCPUs (Intel Xeon).", "r²SCAN single point (4 atoms, 3,240 k-points): 33 s on 4 vCPUs (AMD EPYC).", "Together these used 18 vCPU-minutes."]}}